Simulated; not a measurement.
{"formula": "TmAu", "space_group": "Pm-3m", "property": "relaxed structure and ground state", "method": {"name": "r²SCAN", "program": "our DFT code", "spin_orbit_shift_from": {"band gap": "r²SCAN+SOC in VASP"}, "in_general": "The crystal is relaxed with density functional theory in our DFT code, a plane-wave PAW code, using r²SCAN, a meta-GGA functional, with spin. DFT starts from a learned potential's guess (PET-MAD or PET-OMat) where that lies near the starting structure, and from the starting structure too where the guess goes far. A few collinear magnetic orders are tried wherever a moment survives, and the relaxation keeps the starting symmetry unless such an order lowers it. All this is at 0 K, for perfectly ordered crystals, without zero-point energy, spin–orbit coupling, a Hubbard U or long-range dispersion forces.", "caveats": ["Holding 4f in the core leaves false steps in formation energy. Beyond La's own error against measurement, our sesquioxides in plain r²SCAN are bound too weakly by 0.4 eV for each Pr, 0.25 for Nd and 0.1 for Sm, and too strongly by up to 0.1 for Tb to Er and 0.2 for Tm.", "The steps are smaller in alloys. The energy above competing phases mostly cancels these steps. A frozen 4f shell overstates the lanthanides' contraction. In our r²SCAN tests against measured cells, insulators' volumes were typically 2% too large with Pr or Nd and 1 to 2% too small with Dy to Tm, against 0.5% too large with Y, La or Lu.", "Our PAW files hold the 4f electrons of Tm in the core, as those of a trivalent ion, so its 4f moments and levels are left out unless a method treats that shell by name."]}, "notes": ["Tm is calculated as trivalent, with its 4f electrons held in the core, so their moment and levels are left out. Its PAW file is pslibrary's, regenerated by Quantum ESPRESSO 7.5's atomic code with an added f projector that was set by agreement with VASP.", "Holding 4f in the core leaves false steps in formation energy. Beyond La's own error against measurement, our sesquioxides in plain r²SCAN are bound too weakly by 0.4 eV for each Pr, 0.25 for Nd and 0.1 for Sm, and too strongly by up to 0.1 for Tb to Er and 0.2 for Tm. Gd's and Lu's, with 4f in the valence, are 0.15 and 0.2 too weak on that scale. The steps are smaller in alloys. The energy above competing phases mostly cancels these steps. A frozen 4f shell overstates the lanthanides' contraction. In our r²SCAN tests against measured cells, insulators' volumes were typically 2% too large with Pr or Nd and 1 to 2% too small with Dy to Tm, against 0.5% too large with Y, La or Lu."], "structure": {"cell": {"a": 3.521}, "sites": [["Tm", "1a", 0, 0, 0], ["Au", "1b", 0.5, 0.5, 0.5]], "relaxed_in": "r²SCAN", "starting_structure": "a measured one from the Crystallography Open Database", "before_relaxation": {"space_group": "Pm-3m", "cell": {"a": 3.52}, "sites": [["Tm", "1a", 0, 0, 0], ["Au", "1b", 0.5, 0.5, 0.5]]}}, "values": {"volume_Å3_per_atom": 21.82, "density_g_per_cm3": 13.92, "band_gap_eV": 0.0, "band_gap_with_spin_orbit_eV": 0.0, "magnetic_order_without_4f_moments": "none"}, "measured": ["Measured at an unlisted temperature: a = 3.520 Å (McMasters et al., Journal of the Less Common Metals, 1971; COD 1510316). The relaxed volume is 0.1% larger."], "notes_on_the_results": {"notes": ["Relaxed TmAu: space group Pm-3m, 2 atoms in the primitive cell, 21.82 Å³ per atom, 13.92 g/cm³", "Neighbours: Tm has 8 Au at 3.05 Å and 6 Tm at 3.52 Å. Au has 8 Tm at 3.05 Å and 6 Au at 3.52 Å.", "Formation energy: −0.978 eV per atom, from hcp Tm (space group P6_3/mmc) and fcc Au (space group Fm-3m).", "Magnetism: no moments. No lower state came from starting with parallel spins. Tm's 4f moment is left out, since its 4f electrons are held in the core.", "Band gap (r²SCAN): none, so it is a metal. The density of states at the Fermi level, averaged over about 0.1 eV, is 0.46 per eV per atom.", "In VASP's r²SCAN it is a metal with spin–orbit coupling and without it. The coupling hardly changes the density of states at the Fermi level.", "In VASP's r²SCAN the coupling lowers the formation energy by 0.001 eV per atom, which would take the value in our DFT code's r²SCAN to −0.979."]}, "run_times": {"this_calculation": ["Our DFT code, r²SCAN single point, 4 runs (2 atoms): from 6 s (256 k-points, spin-polarised) to 8 s (1,372 k-points, spin-polarised, light settings) on 4 vCPUs (Intel Xeon), summing to 26 s.", "Our DFT code, r²SCAN relaxation, 2 runs (2 atoms, 5 steps): 13 s (2,048 k-points) and 17 s (5,324 k-points) on 4 vCPUs (Intel Xeon).", "Our DFT code, r²SCAN single point with band energies (2 atoms, 11×11×11 k-mesh, bands at 176 k-points): 6 s on 4 vCPUs (Intel Xeon)."]}}